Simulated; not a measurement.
{"formula": "HgGa2S4", "space_group": "I-4", "property": "relaxed structure and ground state", "method": {"name": "PBEsol", "program": "VASP 6.6.1", "in_general": "The crystal is relaxed with density functional theory in VASP, a plane-wave PAW code, using PBEsol, a GGA functional, with spin. DFT starts from a learned potential's guess (PET-MAD or PET-OMat) where that lies near the starting structure, and from the starting structure too where the guess goes far. A few collinear magnetic orders are tried wherever a moment survives, and the relaxation keeps the starting symmetry unless such an order lowers it. All this is at 0 K, for perfectly ordered crystals, without zero-point energy, spin–orbit coupling, a Hubbard U or long-range dispersion forces. VASP gives the energies, forces and stresses, and our own optimiser moves the atoms and the cell, with the stress corrected for the finite cutoff."}, "values": {"volume_Å3_per_atom": 22.23, "density_g_per_cm3": 5.0, "formation_energy_eV_per_atom": -0.569, "band_gap_eV": 1.61, "least_direct_gap_eV": 1.61, "magnetic_order": "none"}, "structure": {"cell": {"a": 5.515, "c": 10.233}, "sites": [["Hg", "2a", 0, 0, 0], ["Ga", "2b", 0, 0, 0.5], ["Ga", "2c", 0, 0.5, 0.25], ["S", "8g", 0.2265, 0.2341, 0.6386]], "relaxed_in": "PBEsol", "starting_structure": "a measured one from the Crystallography Open Database", "before_relaxation": {"space_group": "I-4", "cell": {"a": 5.511, "c": 10.239}, "sites": [["Hg", "2a", 0, 0, 0], ["Ga", "2b", 0, 0, 0.5], ["Ga", "2c", 0, 0.5, 0.25], ["S", "8g", 0.2282, 0.2325, 0.6374]]}}, "measured": ["Measured at an unlisted temperature: a = 5.511 Å and c = 10.239 Å (Schwer and Krämer, Zeitschrift für Kristallographie 190, 103, 1990; COD 8104319). The relaxed volume is 0.1% larger. In the measured cell, the relaxed fractional coordinates put every atom within 0.02 Å of its measured place."], "notes_on_the_results": {"notes": ["Relaxed HgGa₂S₄: space group I-4, 7 atoms in the primitive cell, 22.23 Å³ per atom, 5.00 g/cm³", "Neighbours: Hg has 4 S at 2.54 Å [HgS₄ tetrahedron]. Ga1 has 4 S at 2.29 Å [GaS₄ tetrahedron, angles 103 to 113°]. Ga2 has 4 S at 2.29 Å [GaS₄ tetrahedron, angles 104 to 120°]. S has 2 Ga at 2.29 Å (110° apart) and 1 Hg at 2.54 Å. The shortest Hg–Ga distance is 3.76 Å and Ga–Ga 3.76 Å.", "Formation energy: −0.569 eV per atom, from solid Hg (space group R-3m), α-Ga (space group Cmce) and orthorhombic S₈ (space group Fddd).", "Magnetism: no moments survive from a start with parallel spins.", "Band gap (PBEsol): 1.61 eV, direct, at Γ."]}, "run_times": {"this_calculation": ["VASP, PBEsol single point, 2 runs (7 atoms): 15 s (32 k-points, spin-polarised, light settings) and 22 s (128 k-points) on 16 vCPUs.", "The learned potential PET-OMat, finite-difference Hessian to precondition DFT's relaxation (7 atoms): 9 s on 4 vCPUs (Intel Xeon).", "VASP, PBEsol relaxation (7 atoms, 32 k-points, 3 steps): 34 s on 16 vCPUs (Intel Xeon).", "VASP, PBEsol single point with band energies (7 atoms, 4×4×4 k-mesh, bands at 83 k-points): 36 s on 16 vCPUs (AMD EPYC).", "Together these used 29 vCPU-minutes."]}}